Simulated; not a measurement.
{"formula": "La3AuC", "space_group": "C2/m", "property": "plasma frequency and Fermi velocity", "method": {"name": "r²SCAN", "program": "The DFT code and BoltzTraP2 26.3.1", "known_error": "In our tests on 28 metals, its plasma frequencies missed the measured ones by 13% in the median and were mostly too high, most of all in the magnets Fe and FeSn, at 1.7 and 2.6 times the measured."}, "notes": ["BoltzTraP2 interpolated the bands from 2178 irreducible k-points. The sums over the Fermi surface are at 300 K, without spin–orbit coupling. The plasma frequency is Drude's, unscreened. All electrons are taken to have one mean free path λ, which isn't calculated. Correlations that make electrons heavier are left out.", "These are the figures of the magnetic order that is given, and can change much with that order."], "caution": "The crystal's structure or ground state is in some doubt; see the notes after the results.", "structure": {"cell": {"a": 14.744, "b": 3.907, "c": 9.541, "beta": 93.89}, "sites": [["La", "4i", 0.0438, 0, 0.2071], ["La", "4i", 0.2443, 0, 0.8124], ["La", "4i", 0.3541, 0, 0.4835], ["Au", "4i", 0.4006, 0, 0.0571], ["C", "4i", 0.197, 0, 0.3462]], "relaxed_in": "r²SCAN", "starting_structure": "a calculated one from the Alexandria database"}, "values": {"plasma_frequency_eV": 1.26, "rms_fermi_velocity_1e5_m_per_s": 1.87, "resistivity_times_mean_free_path_1e-16_ohm_m2": 64.1, "lowest_plasma_frequency_eV": 0.96, "highest_plasma_frequency_eV": 1.44, "resistivity_times_mean_free_path_along_best_axis_1e-16_ohm_m2": 48.0, "resistivity_times_mean_free_path_along_worst_axis_1e-16_ohm_m2": 107}, "ground_state": {"method": "r²SCAN", "program": "dft", "energy_above_hull_meV_per_atom": 40, "magnetic_order": "antiferromagnetic"}, "notes_on_the_results": {"notes": ["The plasma frequency is 1.44 eV along b, 1.33 at 10° from the normal to the bc plane and 0.96 at 10° from c, with a root mean square of 1.26. On their own k-mesh, these sums have 0.48 states per eV and atom at the Fermi level.", "The resistivity times λ is 48.0 × 10⁻¹⁶ Ω m² along b, 60.1 at 12° from the normal to the bc plane and 107 at 12° from c, with a harmonic mean of 64.1.", "The remaining notes are on the crystal's structure and ground state.", "Only some starts reach its moments, and DFT often gives such a metal moments that the real one lacks, so this one's may not be real."]}, "run_times": {"this_property": ["r²SCAN single point with band energies, 14 runs (20 atoms, 216 k-points, spin-polarised): from 85 s (bands at 48 k-points) to 4.4 min (bands at 436 k-points) on 16 vCPUs, summing to 41 min.", "BoltzTraP2, band interpolation and Boltzmann transport, 5 runs (20 atoms, 24 bands): from 3 s (48 irreducible k-points) to 25 s (2,178 irreducible k-points) on 4 vCPUs (Intel Xeon), summing to 46 s.", "Together these used 11 vCPU-hours."]}}